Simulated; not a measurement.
{"formula": "CaGeO3", "space_group": "Pnma", "property": "the elastic constants, and the bulk, shear and Young's moduli", "method": {"name": "small strains, starting from the crystal as relaxed in optB88-vdW", "program": "VASP 6.6.1", "run_in": "optB88-vdW", "as_run": ["VASP strained the relaxed crystal, in optB88-vdW."], "in_general": "The cell is strained slightly along each independent direction, its atoms are relaxed, and the elastic constants are read from the stresses, in the ground state's own method and magnetic order. The moduli are Hill's means for a dense polycrystal at 0 K. They say how a perfect crystal gives at first, and nothing of when it yields or breaks. Our DFT code, VASP or ABINIT gives the forces and stresses, and our own scripts fit the constants to them. Outside our DFT code they also relax the atoms, and they correct VASP's stress for its cutoff."}, "notes": ["VASP strained the relaxed crystal, in optB88-vdW."], "values": {"bulk_modulus_in_GPa": 173, "shear_modulus_in_GPa": 103, "Young's_modulus_in_GPa": 257}, "structure": {"cell": {"a": 5.351, "b": 7.512, "c": 5.303}, "sites": [["Ca", "4c", 0.0415, 0.25, 0.4912], ["Ge", "4a", 0, 0, 0], ["O", "4c", 0.4838, 0.25, 0.5759], ["O", "8d", 0.2111, 0.5395, 0.7094]], "relaxed_in": "optB88-vdW", "starting_structure": "a calculated one from the Materials Project"}, "notes_on_the_results": {"notes": ["Elastic constants in GPa (atoms relaxed under strains of about 1%, x along a and y in the plane of a and b): C₁₁ = 292, C₁₂ = 108, C₁₃ = 103, C₂₂ = 298, C₂₃ = 121, C₃₃ = 300, C₄₄ = 114, C₅₅ = 87.7, C₆₆ = 133.", "A polycrystal, by Hill's mean: bulk modulus 173 GPa, shear modulus 103 GPa, Young's modulus 257 GPa, Poisson's ratio 0.25."]}, "run_times": {"this_calculation": ["The learned potential PET-OMat, finite-difference Hessian to precondition DFT's relaxation, 7 runs (20 atoms): 10 to 14 s each on 4 vCPUs (AMD EPYC), summing to 86 s.", "VASP, optB88-vdW relaxation in a fixed cell for the elastic constants, 7 runs (20 atoms, 96 k-points): from 2.8 min (2 steps) to 5.5 min (3 steps) on 32 vCPUs (AMD EPYC), summing to 25 min.", "Together these used 14 vCPU-hours."]}}